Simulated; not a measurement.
{"formula": "Pd5TlP", "space_group": "P4/mmm", "property": "phonon-limited electrical resistivity", "method": {"name": "Harmonic phonons and their coupling to the electrons by linear response in PBEsol, with spin–orbit coupling, and then the Boltzmann equation, whose result our own script scales to the converged plasma energy", "program": "dft", "known_error": "In our tests on 16 heavy metals it gave 0.6 to 1.3 times the measured resistivities, and typically 0.85 times."}, "notes": ["The mesh of phonons stands for a supercell 12 Å wide. The electrons' smearing of 0.4 eV, with which the phonons were calculated, can hide a weak charge-density wave. For the sums over the Fermi surface, the phonons and their coupling were interpolated onto a much denser mesh.", "The resistivity that is given without an axis is the inverse of the conductivity's mean over directions, the mean free path is a mean too, and the plasma energy a root mean square.", "The mean free path isn't scaled to the converged plasma energy, and its convergence with the mesh for the Fermi surface wasn't checked. With an eighth of the points on the mesh for the Fermi surface, the resistivity comes out within 1%, and the wire's differs by under 1%. The full mesh's density of states is within 3% of the converged one. The phonons' own mesh wasn't refined. At q = (0.5, 0, 0), q = (0.5, 0, 0.5), q = (0.5, 0.5, 0) and q = (0.5, 0.5, 0.5) in the reciprocal axes of the cell that is given, where a distortion would double the primitive cell, the phonons are merely interpolated, so an instability there could be missed.", "In our tests on 19 superconductors, which were without spin–orbit coupling, λ in PBEsol missed the value inferred from experiment by a factor of 1.4 on average.", "It's in PBEsol since we don't run r²SCAN's linear response with spin–orbit coupling."], "caution": "Some of these results are doubtful; see the notes after them.", "values": {"resistivity_300K_microohm_cm": 13, "resistivity_by_axis_300K_microohm_cm": {"a": 16, "c": 9.2}, "resistivity_rise_300K_percent_per_K": 0.36, "resistivity_77K_microohm_cm": 2.3, "resistivity_of_8nm_wire_along_best_of_three_axes_300K_microohm_cm": 31, "current_weighted_mean_free_path_300K_nm": 27, "drude_lifetime_300K_fs": 36, "electronic_thermal_conductivity_by_wiedemann_franz_300K_W_per_m_K": 56, "plasma_energy_eV": 3.2, "plasma_energy_by_axis_eV": {"a": 2.9, "c": 3.8}, "root_mean_square_fermi_speed_1e6_m_per_s": 0.66, "states_of_both_spins_at_fermi_level_per_eV_per_atom": 0.14, "electron_phonon_coupling_lambda": 0.12, "transport_electron_phonon_coupling": 0.12, "phonon_energy_below_which_half_of_the_transport_coupling_lies_meV": 13, "phonon_energy_below_which_half_of_the_resistivity_at_77K_lies_meV": 10}, "structure": {"cell": {"a": 3.964, "c": 7.068}, "sites": [["Pd", "1a", 0, 0, 0], ["Pd", "4i", 0, 0.5, 0.3034], ["Tl", "1c", 0.5, 0.5, 0], ["P", "1b", 0, 0, 0.5]], "relaxed_in": "r²SCAN", "starting_structure": "a calculated one from the Materials Project"}, "ground_state": {"method": "r²SCAN", "program": "dft", "energy_above_hull_meV_per_atom": 0, "magnetic_order": "none"}, "notes_on_the_results": {"notes": ["The values aren't for the structure given, but for the one to which it relaxes again in PBEsol without spin–orbit coupling, where its volume is 2.4% smaller.", "In μΩ cm, the resistivity is 1207 times the transport coupling, λ_tr, over the square of the plasma energy in eV, times 0.96 for how fully 300 K excites the phonons, and times 0.99 for the rest: the current favours the states that scatter least, and the bands change within kT of the Fermi level. The rise with temperature and the value at 77 K are by Ziman's formula, which at 77 K lay 10 to 80% above the full Boltzmann equation in our tests.", "The wire is a square one along c, the best of three directions at right angles, whose walls scatter every electron diffusely. Wires in other directions may differ: in our two tests on cubic metals, they gave up to 7% more in NiAl, and about twice as much in ReO₃."]}, "run_times": {"this_property": ["PBEsol single point, 2 runs (7 atoms): 7 s (96 k-points) and 11 s (810 k-points) on 4 vCPUs (Intel Xeon).", "PBEsol relaxation (7 atoms, 384 k-points, 5 steps): 14 s on 4 vCPUs (Intel Xeon).", "PBEsol+SOC DFPT electron–phonon coupling with its ground state, Boltzmann resistivity and Eliashberg equations (7 atoms, 486 k-points, 18-point q-mesh, 9,216-point fine k- and q-mesh): 24 min on 60 vCPUs (Intel Xeon).", "Together these used 24 vCPU-hours."]}}